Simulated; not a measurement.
{"formula": "Ag2NpBr6", "space_group": "P-31m", "property": "Bader charges", "method": {"name": "r²SCAN+rVV10, with Bader's analysis of the density", "program": "our DFT code", "known_error": "In our tests on over 100 crystals, our DFT code's and VASP's mean charges of an element differed by 0.01 e in the median, and by about 0.3 e at most, in perchlorates, where our DFT code's match a calculation with all the electrons."}, "notes": ["A Bader charge is not an oxidation state: in a salt it's usually smaller, and in an alloy it also counts how the atoms share the space.", "Our own script averages the atoms' charges, and gives any maximum of the density on a bond between two like atoms of a non-metal or metalloid to those atoms.", "The remaining notes are on the crystal's structure and ground state.", "A partly filled 5f shell has several states in r²SCAN, and a calculation can end in one that is up to 0.1 eV per atom above the lowest, with another gap and another ranking of the magnetic orders.", "The ground state's moments on neptunium are the spins alone, without the orbital moments that spin–orbit coupling brings. The real moments on neptunium, and their order, may be quite different, or they may vanish.", "r²SCAN puts the filled 5f levels of neptunium too high and the empty ones too low, so the real gap may be much wider than r²SCAN's, as it was by 1.5 to 2 eV in our tests of three dioxides.", "r²SCAN+rVV10 can choose the wrong magnetic order, or give one to a crystal that really has none."], "structure": {"cell": {"a": 6.881, "c": 6.446}, "sites": [["Ag", "2c", "1/3", "2/3", 0], ["Np", "1a", 0, 0, 0], ["Br", "6k", 0.3243, 0, 0.2578]], "relaxed_in": "r²SCAN+rVV10", "starting_structure": "a calculated one, made by putting other elements into a structure from the Materials Project or the Crystallography Open Database and relaxing it with the learned potential PET-OMat"}, "values": {"mean_charges_e": {"Ag": 0.52, "Np": 2.13, "Br": -0.53}, "mean_basin_volumes_Å3": {"Ag": 19.5, "Np": 19.4, "Br": 34.2}}, "ground_state": {"method": "r²SCAN+rVV10", "program": "our DFT code", "energy_above_hull_meV_per_atom": null, "magnetic_order": "antiferromagnetic"}, "notes_on_the_results": {"notes": ["The remaining notes are on the crystal's structure and ground state.", "The f electrons can settle in several states here, and a plain start needn't reach the lowest. So after a first relaxation and search of the magnetic orders, our DFT code searched for it, on coarse settings and with no symmetry imposed. The r²SCAN+rVV10 structure and order were then found again, starting from that search's orbitals. A lower state may still exist, as in a larger cell. The crystal isn't compared with competing phases, since their orbitals weren't searched in that way. The ground state wasn't run with spin–orbit coupling, since such a run can't be started from chosen orbitals here."]}, "run_times": {"this_property": ["Our DFT code, r²SCAN+rVV10 single point with Bader charges (18 atoms, 75 k-points, spin-polarised): 3.9 min on 4 vCPUs (Intel Xeon)."]}}